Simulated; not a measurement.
{"formula": "Nd2OsO5", "space_group": "I4/m", "property": "band gap", "method": {"name": "HSE06, without phonons or spin–orbit coupling", "program": "our DFT code", "known_error": "In our one test on a magnet of a 4d or 5d metal HSE06's gap was about 2 eV wider than the measured one, and in 44 magnetic insulators of 3d metals it missed by 0.7 eV on average."}, "notes": ["HSE06's band edges were sought on its k-mesh, at points where the ground state's bands lie at or near their edges, and where its own levels pointed to a narrower gap. So a place that symmetry doesn't fix is usually taken from those bands, and is only rough.", "Real 4f levels can lie within the gap, and absorb light below it.", "Spin–orbit coupling, which is left out, may change this gap.", "An atomic sphere holds only a third to three quarters of a 4d or 5d ion's spin.", "Coordinates of k are in the reciprocal axes of the conventional cell.", "The remaining notes are on the crystal's structure and ground state.", "Nd is calculated as trivalent, with its 4f electrons held in the core, so their moment and levels are left out. Its PAW file is pslibrary's, regenerated with an added f projector that was set by agreement with VASP.", "The ground state's values with spin–orbit coupling are our DFT code's without it, plus the changes that VASP finds in r²SCAN, since our DFT code can't add it with our PAW files that hold 4f electrons in the core.", "The magnetic orders were compared without spin–orbit coupling, which is strong on Os, and can change which is lowest.", "r²SCAN can choose the wrong magnetic order, or give one to a crystal that really has none."], "values": {"band_gap_eV": 1.84, "gap_type": "indirect", "valence_top_at": "zone-boundary point k = (0.5, 0.5, 0)", "conduction_bottom_at": "near k = (0, 0, 0.51)", "least_direct_gap_eV": 1.99, "least_direct_gap_at": "zone-boundary point k = (0.5, 0, 0.5)", "band_gap_with_spin_orbit_eV": null, "sizes_of_the_largest_moments_within_atomic_spheres_μB": {"Os": 0.65}}, "structure": {"cell": {"a": 8.844, "c": 5.911}, "sites": [["Nd", "8h", 0.1046, 0.3196, 0], ["Os", "4e", 0, 0, 0.3153], ["O", "4d", 0, 0.5, 0.25], ["O", "16i", 0.0952, 0.8109, 0.2407]], "relaxed_in": "r²SCAN", "starting_structure": "a guess, made by putting other elements into another crystal's structure, and relaxing or resizing it with learned potentials"}, "ground_state": {"method": "r²SCAN", "program": "our DFT code", "energy_above_hull_meV_per_atom": 0, "band_gap_eV": 0.79, "band_gap_with_spin_orbit_eV": 0.82, "magnetic_order_without_4f_moments": "antiferromagnetic"}, "notes_on_the_results": {"notes": ["HSE06 with spin–orbit coupling isn't set up here for magnets. The change that the coupling makes in VASP's r²SCAN would leave a gap of 1.87 eV, but what it does to this partly filled shell there needn't hold in HSE06."]}, "run_times": {"this_property": ["Our DFT code, HSE06 single point with band energies (16 atoms, 45 k-points, bands at 6 k-points, spin-polarised): 5.6 min on 16 vCPUs (Intel Xeon)."]}}